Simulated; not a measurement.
{"formula": "Hf3SiO8", "space_group": "I-42m", "property": "shifts of the vibrations at Γ with pressure", "method": {"name": "harmonic modes at Γ, from force constants by perturbation theory in r²SCAN, in cells with 2% less and more volume, with the shape and atoms relaxed", "program": "The DFT code, with our own scripts for the modes and their slopes", "known_error": "In our tests on 14 insulators without moments, half of 62 measured slopes, all under 10 cm⁻¹ per GPa, were met within 0.4, and nine in ten within 1.1."}, "notes": ["A Grüneisen parameter is −d ln ν/d ln V, and a slope is that times the frequency over the bulk modulus, both at zero pressure and 0 K.", "In our tests, two codes' Grüneisen parameters differed by up to 0.15 for lines above 170 cm⁻¹, and mostly by up to 0.4 for those from 90 to 150, and none under 90 was compared. For a line near 90 cm⁻¹ that pressure softens fast, they were −5.9 and −4.4.", "Polar modes are taken at their transverse frequencies.", "Wavevectors q are in the reciprocal axes of the conventional cell.", "The values leave out spin–orbit coupling.", "The remaining notes are on the crystal's structure and ground state.", "The gap in r²SCAN is typically 20 to 30% too narrow, by our tests."], "caution": "Some of these results are doubtful; see the notes after them.", "values": {"highest_mode_slope_cm-1_per_GPa": 3.6, "highest_mode_gruneisen_parameter": 0.99, "least_gruneisen_parameter_of_modes_from_50_cm-1": -0.28, "modes": [{"frequency_cm-1": 88, "symmetry": "B1", "allowed_in": "Raman", "gruneisen_parameter": 3.3, "slope_cm-1_per_GPa": 1.2, "kinetic_energy_and_motion": "Hf 93%"}, {"frequency_cm-1": 109, "symmetry": "E", "allowed_in": "Raman and infrared", "gruneisen_parameter": 1.7, "slope_cm-1_per_GPa": 0.8, "kinetic_energy_and_motion": "Hf 75%, O 22%"}, {"frequency_cm-1": 199, "symmetry": "E", "allowed_in": "Raman and infrared", "gruneisen_parameter": 0.8, "slope_cm-1_per_GPa": 0.7, "kinetic_energy_and_motion": "Hf 85%, O 15%"}, {"frequency_cm-1": 200, "symmetry": "A2", "allowed_in": "neither Raman nor infrared", "gruneisen_parameter": 1.69, "slope_cm-1_per_GPa": 1.4, "kinetic_energy_and_motion": "O 100%; turns SiO₄ groups"}, {"frequency_cm-1": 212, "symmetry": "B2", "allowed_in": "Raman and infrared", "gruneisen_parameter": 1.99, "slope_cm-1_per_GPa": 1.8, "kinetic_energy_and_motion": "Hf 78%"}, {"frequency_cm-1": 217, "symmetry": "E", "allowed_in": "Raman and infrared", "gruneisen_parameter": 1.59, "slope_cm-1_per_GPa": 1.4, "kinetic_energy_and_motion": "O 52%, Hf 46%"}, {"frequency_cm-1": 243, "symmetry": "B2", "allowed_in": "Raman and infrared", "gruneisen_parameter": 2.4, "slope_cm-1_per_GPa": 2.5, "kinetic_energy_and_motion": "O 52%, Hf 40%"}, {"frequency_cm-1": 301, "symmetry": "E", "allowed_in": "Raman and infrared", "gruneisen_parameter": 0.8, "slope_cm-1_per_GPa": 1.0, "kinetic_energy_and_motion": "O 70%, Si 25%"}, {"frequency_cm-1": 340, "symmetry": "B2", "allowed_in": "Raman and infrared", "gruneisen_parameter": -0.28, "slope_cm-1_per_GPa": -0.4, "kinetic_energy_and_motion": "O 74%, Si 25%"}, {"frequency_cm-1": 364, "symmetry": "A1", "allowed_in": "Raman", "gruneisen_parameter": 0.61, "slope_cm-1_per_GPa": 0.9, "kinetic_energy_and_motion": "O 100%"}, {"frequency_cm-1": 369, "symmetry": "E", "allowed_in": "Raman and infrared", "gruneisen_parameter": 1.53, "slope_cm-1_per_GPa": 2.4, "kinetic_energy_and_motion": "O 96%; turns SiO₄ groups"}, {"frequency_cm-1": 395, "symmetry": "B1", "allowed_in": "Raman", "gruneisen_parameter": 0.67, "slope_cm-1_per_GPa": 1.1, "kinetic_energy_and_motion": "O 94%; bends SiO₄ groups"}, {"frequency_cm-1": 406, "symmetry": "A1", "allowed_in": "Raman", "gruneisen_parameter": 0.91, "slope_cm-1_per_GPa": 1.5, "kinetic_energy_and_motion": "O 100%"}, {"frequency_cm-1": 510, "symmetry": "E", "allowed_in": "Raman and infrared", "gruneisen_parameter": 0.67, "slope_cm-1_per_GPa": 1.4, "kinetic_energy_and_motion": "O 78%, Si 20%; bends SiO₄ groups"}, {"frequency_cm-1": 523, "symmetry": "E", "allowed_in": "Raman and infrared", "gruneisen_parameter": 2.07, "slope_cm-1_per_GPa": 4.5, "kinetic_energy_and_motion": "O 96%; stretches Hf–O"}, {"frequency_cm-1": 563, "symmetry": "B2", "allowed_in": "Raman and infrared", "gruneisen_parameter": 1.26, "slope_cm-1_per_GPa": 3.0, "kinetic_energy_and_motion": "O 79%, Si 19%; stretches Hf–O"}, {"frequency_cm-1": 586, "symmetry": "B2", "allowed_in": "Raman and infrared", "gruneisen_parameter": 1.2, "slope_cm-1_per_GPa": 3.0, "kinetic_energy_and_motion": "O 96%; stretches Hf–O"}, {"frequency_cm-1": 605, "symmetry": "E", "allowed_in": "Raman and infrared", "gruneisen_parameter": 1.51, "slope_cm-1_per_GPa": 3.8, "kinetic_energy_and_motion": "O 87%; stretches Hf–O"}, {"frequency_cm-1": 626, "symmetry": "B1", "allowed_in": "Raman", "gruneisen_parameter": 1.47, "slope_cm-1_per_GPa": 3.9, "kinetic_energy_and_motion": "O 99%; stretches Hf–O"}, {"frequency_cm-1": 690, "symmetry": "A1", "allowed_in": "Raman", "gruneisen_parameter": 1.47, "slope_cm-1_per_GPa": 4.2, "kinetic_energy_and_motion": "O 100%; stretches Hf–O"}, {"frequency_cm-1": 736, "symmetry": "A2", "allowed_in": "neither Raman nor infrared", "gruneisen_parameter": 1.08, "slope_cm-1_per_GPa": 3.3, "kinetic_energy_and_motion": "O 100%; stretches Hf–O"}, {"frequency_cm-1": 816, "symmetry": "A1", "allowed_in": "Raman", "gruneisen_parameter": 0.86, "slope_cm-1_per_GPa": 2.9, "kinetic_energy_and_motion": "O 100%; stretches Si–O symmetrically"}, {"frequency_cm-1": 822, "symmetry": "B2", "allowed_in": "Raman and infrared", "gruneisen_parameter": 1.1, "slope_cm-1_per_GPa": 3.8, "kinetic_energy_and_motion": "O 67%, Si 32%; stretches Si–O antisymmetrically"}, {"frequency_cm-1": 856, "symmetry": "E", "allowed_in": "Raman and infrared", "gruneisen_parameter": 0.99, "slope_cm-1_per_GPa": 3.6, "kinetic_energy_and_motion": "O 65%, Si 35%; stretches Si–O antisymmetrically"}], "bulk_modulus_GPa": 238, "percent_change_of_axes_for_1_percent_of_volume": {"a": 0.28, "c": 0.44}}, "structure": {"cell": {"a": 4.934, "c": 10.405}, "sites": [["Hf", "2a", 0, 0, 0], ["Hf", "4d", 0, 0.5, 0.25], ["Si", "2b", 0, 0, 0.5], ["O", "8i", 0.19, 0.19, 0.1614], ["O", "8i", 0.2026, 0.2026, 0.4162]], "relaxed_in": "r²SCAN", "starting_structure": "an ordered model of a disordered alloy, made by putting other elements into a structure from the Materials Project or the Crystallography Open Database and relaxing it with the learned potential PET-OMat"}, "ground_state": {"method": "r²SCAN", "program": "dft", "energy_above_hull_meV_per_atom": 58, "magnetic_order": "none"}, "notes_on_the_results": {"notes": ["Its harmonic spectrum, by frozen waves, has a mode of 18i cm⁻¹ at the zone-boundary point q = (0, 0, 1), so the crystal may distort at 0 K, and all of this is for the undistorted structure."]}, "run_times": {"this_property": ["r²SCAN relaxation in a fixed cell, 5 runs (12 atoms, 288 k-points): from 6 s (1 step) to 12 s (4 steps) on 16 vCPUs (AMD EPYC), summing to 43 s.", "r²SCAN DFPT Γ-point phonons with their ground state, 3 runs (12 atoms, 75 k-points): 21 to 30 s each on 16 vCPUs, summing to 73 s.", "Together these used 31 vCPU-minutes."]}}